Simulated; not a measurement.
{"material": "A free film of tetragonal (P4₂/nmc) HfO2 with (101) faces, 6 layers of cations thick, at its crystal's own lattice, with 2 × (H2O taken up) on each face of the cell, doped with 1 × (2 La for Hf and 1 O vacancy) in the cell", "series": ["A free film of tetragonal (P4₂/nmc) HfO2 with (101) faces, 6 layers of cations thick, at its crystal's own lattice, with both faces ended alike, doped with 1 × (2 La for Hf and 1 O vacancy) in the cell. What changes is the ending.", "A free film of HfO2, 6 layers of cations thick, with 4 in each, at its crystal's own lattice, with 2 × (H2O taken up) on each face of the cell, doped with 1 × (2 La for Hf and 1 O vacancy) in the cell. What changes is the phase and its face.", "A free film of tetragonal (P4₂/nmc) HfO2 with (101) faces, 6 layers of cations thick, at its crystal's own lattice, with 2 × (H2O taken up) on each face of the cell, doped with 1 × (a dopant's neutral group) in the cell. What changes is the dopant.", "A free film of a compound in the phase tetragonal (P4₂/nmc) with (101) faces, 6 layers of cations thick, at its crystal's own lattice, with 2 × (H2O taken up) on each face of the cell, doped with 1 × (2 La for the host's cation and 1 O vacancy) in the cell. What changes is the compound."], "method": "Plane-wave PAW DFT in VASP 6.6.1, with static nuclei and a 600 eV cutoff, on a neutral periodic film of Hf22La2O51H8 with 14 Å of vacuum and a dipole correction. It was cut from the crystal's r²SCAN+rVV10 structure (indexed on a cell of 3.565, 3.565 and 5.157 Å at 90.0°, 90.0° and 90.0°), with a face of 7.131 × 7.212 Å at 60.4°. Energies are on a 1×2 k-mesh that is shifted off Γ. Levels are on a 2×2 one with Γ, which can miss a band's edge, and so are HSE06's energies, as differences from r²SCAN+rVV10's. One-shot HSE06 is HSE06's energy and levels on r²SCAN+rVV10's orbitals, without self-consistency. There is no vibrational energy, substrate or electrode. The cell has 24 cation sites, 4 in each layer, so the dopants aren't dilute. At each depth the learned potential PET-MAD, with an electrostatic term of ours, searched their sites and surroundings, from the undoped film's r²SCAN+rVV10 structure. The dopants stay in the named layers of cations, or for an anion beside them, and anything that only balances their charge may lie about a layer further. The middle is only 2 layers under a face's, so it isn't the bulk. It is both central layers, which dopants may share, so the sign of the vacuum's step there can depend on which the search took. The faces' water and hydroxyls start as in the undoped film. Their protons may move, and their O may be replaced or taken, but they weren't otherwise searched again. A vacancy is the undoped film's site that ends empty, so one at an adsorbed water's or hydroxyl's place means that this has filled the vacancy in the lattice. r²SCAN+rVV10 relaxed the lowest few, with every atom free and steps from PET-MAD, and the other functionals' values are single points on the lowest that keeps the phase, or failing that the lowest. For the solution energy the undoped film takes up 2 cations of hexagonal La2O3 and gives off 2 cations of monoclinic HfO2. By our own mark, a doped film keeps its phase if the bonds of the half of its cations that lie furthest from the dopants are, as vectors, within 0.16 Å of the undoped film's on average.", "known_errors": ["r²SCAN+rVV10's segregation energies, against 4 estimated from annealed surfaces (Y in ZrO2 and Al2O3, Ca in MgO and Mg in Al2O3): 143% off on average (our mark is 50%), and 3 are too large in size; 4 of 4 have the right sign. This missed our marks. Their trends across dopants, and the solution energies, are unchecked.", "The crystals' ionisation energies in HSE06, one-shot or self-consistent, against 9 from photoemission on oxides and GaN: 7% off on average (our mark is 10%), and 3 are too large in size; the changes between them are 71% off (mark 50%), and 24 of 27 go the right way. This missed our marks.", "A search with twice the effort, from another seed, found a lower form, by over 0.05 eV a cell, in 3 of 35 of the dopants' depths that keep their phase. The largest gain was 1.05 eV a cell, or 70% of their mean solution energy.", "With hydrogen on the faces, the levels depend on which of several nearly tied arrangements is lowest. In 33 of our first 94 watered films with several forms, those within 0.1 eV of each other differed by over 0.5 eV in the vacuum's step, and by up to 1.9 eV, or 30% of an ionisation energy.", "In PBEsol, Quantum ESPRESSO's energies for each area differ from VASP's by 1.1% on average, in 82 of our bare films.", "On average over the 348 of our bare HfO2 films that had both, one-shot HSE06 differs from self-consistent HSE06 by 0.3% in the energy for each area, +0.05 eV (+0.6%) in the ionisation energy and +0.13 eV (+2.5%) in the gap.", "Another code, our DFT code, with its own PAW files, puts the polar, antipolar and tetragonal crystals' r²SCAN+rVV10 energies over the monoclinic's within 2.1 meV per cation of VASP's, and within 3.5%.", "A dopant's own empty level may be further off. One-shot gaps are wider than self-consistent ones by 10% in TiO2, 32% in CeO2, and within 5% of them in our other compounds that had both.", "A doped film often has several nearly tied forms, and which is lowest can change the vacuum's step by 1 eV, or as much as its whole size."], "doubts": ["Some of these results are doubtful; see the notes after them."], "thickness_at_the_crystal's_density_nm": 1.76, "segregation_energy_eV_per_La": {"about": "The film's energy with the dopants there, over that with them in its middle.", "in the top layer": {"r²SCAN+rVV10": -0.71, "r²SCAN": -0.653, "PBEsol": -0.464, "LDA": -0.53, "one-shot HSE06": -0.582, "methods_agree_on_the_sign": "yes"}, "in the second layer": {"r²SCAN+rVV10": -0.089, "r²SCAN": -0.129, "PBEsol": 0.028, "LDA": 0.16, "one-shot HSE06": -0.121, "methods_agree_on_the_sign": "no"}}, "about_the_edges": "Against the vacuum beside each face. The film's own edges are its last filled and first empty levels, wherever in the film they lie.", "the_undoped_film's_own_edges_eV": {"r²SCAN+rVV10": {"top": {"ionisation_energy": 6.85, "electron_affinity": 2.13}, "bottom": {"ionisation_energy": 6.93, "electron_affinity": 2.21}, "gap": 4.72}, "one-shot HSE06": {"top": {"ionisation_energy": 7.64, "electron_affinity": 1.65}, "bottom": {"ionisation_energy": 7.72, "electron_affinity": 1.73}, "gap": 5.99}}, "about_the_sites": "Coordinations are Hoppe's effective ones, with their weighted bond lengths, and charges are Bader's. A vacancy's place is the undoped film's O site that is left over when the others are paired with the doped film's anions. Those often move so that two or more sites share the vacancy, and another of them, a few Å away, could then as well have been given.", "with_the_dopants": {"in the top layer": {"search": "PET-MAD relaxed 1371 starts, of which 273 left the phase, and r²SCAN+rVV10 relaxed 7. Of PET-MAD's starts, 10 came from the forms that like dopants or hosts take. The others ended +0.00 (out of the phase), +0.03 (out of the phase), +0.04 (out of the phase), +0.04 (out of the phase), +0.08 (out of the phase) and +0.34 (out of the phase) eV from this one.", "r²SCAN+rVV10_change_in_the_bonds_far_from_them_A": 0.2, "that_change_in_each_layer_from_the_top_A": [0.93, 0.47, 0.39, 0.33, 0.19, 0.07], "solution_energy_eV_per_La": {"r²SCAN+rVV10": -0.757, "r²SCAN": -0.759, "PBEsol": -0.64, "LDA": -0.698, "one-shot HSE06": -0.774, "methods_agree_on_the_sign": "yes"}, "change_from_the_undoped_film_in_the_top's_vacuum_over_the_bottom's_eV": {"r²SCAN+rVV10": -2.39, "r²SCAN": -2.4, "PBEsol": -2.25, "LDA": -2.26}, "the_film's_own_edges_eV": {"r²SCAN+rVV10": {"top": {"ionisation_energy": 4.45, "electron_affinity": 1.03}, "bottom": {"ionisation_energy": 6.92, "electron_affinity": 3.5}, "gap": 3.42}, "one-shot HSE06": {"top": {"ionisation_energy": 5.25, "electron_affinity": 0.58}, "bottom": {"ionisation_energy": 7.72, "electron_affinity": 3.05}, "gap": 4.67}}, "r²SCAN+rVV10_sites": [{"what": "La", "depth_under_the_top_layer_A": -0.34, "coordination": 6.5, "bond_A": 2.459, "bader_charge_e": 2.19}, {"what": "La", "depth_under_the_top_layer_A": -0.18, "distances_to_those_before_A": [3.48], "coordination": 7.4, "bond_A": 2.493, "bader_charge_e": 2.18}, {"what": "O vacancy", "depth_under_the_top_layer_A": 2.09, "distances_to_those_before_A": [4.34, 3.91]}]}, "in the second layer": {"search": "PET-MAD relaxed 1577 starts, of which 426 left the phase, and r²SCAN+rVV10 relaxed 5. Of PET-MAD's starts, 8 came from the forms that like dopants or hosts take. The others ended +0.19, +0.32, +0.35 and +0.37 eV from this one.", "r²SCAN+rVV10_change_in_the_bonds_far_from_them_A": 0.13, "that_change_in_each_layer_from_the_top_A": [0.72, 0.65, 0.43, 0.24, 0.1, 0.04], "solution_energy_eV_per_La": {"r²SCAN+rVV10": -0.137, "r²SCAN": -0.235, "PBEsol": -0.148, "LDA": -0.008, "one-shot HSE06": -0.313, "methods_agree_on_the_sign": "too close to tell"}, "change_from_the_undoped_film_in_the_top's_vacuum_over_the_bottom's_eV": {"r²SCAN+rVV10": -0.2, "r²SCAN": -0.2, "PBEsol": -0.19, "LDA": -0.2}, "the_film's_own_edges_eV": {"r²SCAN+rVV10": {"top": {"ionisation_energy": 6.63, "electron_affinity": 2.48}, "bottom": {"ionisation_energy": 6.91, "electron_affinity": 2.76}, "gap": 4.15}, "one-shot HSE06": {"top": {"ionisation_energy": 7.42, "electron_affinity": 1.96}, "bottom": {"ionisation_energy": 7.71, "electron_affinity": 2.24}, "gap": 5.46}}, "r²SCAN+rVV10_sites": [{"what": "La", "depth_under_the_top_layer_A": 3.21, "coordination": 6.6, "bond_A": 2.433, "bader_charge_e": 2.14}, {"what": "La", "depth_under_the_top_layer_A": 3.04, "distances_to_those_before_A": [3.6], "coordination": 7.7, "bond_A": 2.491, "bader_charge_e": 2.17}, {"what": "O vacancy", "depth_under_the_top_layer_A": 3.82, "distances_to_those_before_A": [1.85, 4.1]}]}, "in the middle": {"search": "PET-MAD relaxed 808 starts, of which 289 left the phase, and r²SCAN+rVV10 relaxed 4. Of PET-MAD's starts, 12 came from the forms that like dopants or hosts take. The others ended -0.66 (out of the phase), +0.05 and +0.28 eV from this one.", "r²SCAN+rVV10_change_in_the_bonds_far_from_them_A": 0.12, "that_change_in_each_layer_from_the_top_A": [0.04, 0.14, 0.34, 0.57, 0.34, 0.13], "solution_energy_eV_per_La": {"r²SCAN+rVV10": -0.048, "r²SCAN": -0.106, "PBEsol": -0.176, "LDA": -0.168, "one-shot HSE06": -0.192, "methods_agree_on_the_sign": "yes"}, "change_from_the_undoped_film_in_the_top's_vacuum_over_the_bottom's_eV": {"r²SCAN+rVV10": 0.64, "r²SCAN": 0.64, "PBEsol": 0.58, "LDA": 0.56}, "the_film's_own_edges_eV": {"r²SCAN+rVV10": {"top": {"ionisation_energy": 6.93, "electron_affinity": 2.74}, "bottom": {"ionisation_energy": 6.37, "electron_affinity": 2.18}, "gap": 4.19}, "one-shot HSE06": {"top": {"ionisation_energy": 7.7, "electron_affinity": 2.22}, "bottom": {"ionisation_energy": 7.14, "electron_affinity": 1.66}, "gap": 5.48}}, "r²SCAN+rVV10_sites": [{"what": "La", "depth_under_the_top_layer_A": 9.22, "coordination": 7.8, "bond_A": 2.433, "bader_charge_e": 2.16}, {"what": "La", "depth_under_the_top_layer_A": 6.06, "distances_to_those_before_A": [3.81], "coordination": 7.6, "bond_A": 2.44, "bader_charge_e": 2.16}, {"what": "O vacancy", "depth_under_the_top_layer_A": 9.87, "distances_to_those_before_A": [4.05, 4.26]}]}}, "r²SCAN+rVV10_structure_with_the_dopants_in_the_top_layer": {"cell_A": [[7.131, 0.0, 0.0], [3.565, 6.269, 0.0], [0.0, 0.0, 34.5]], "fractional_positions": {"H": "0.7291 0.8866 0.7978; 0.2930 0.5129 0.7872; 0.7065 0.2196 0.7649; 0.0183 0.8856 0.7624; 0.9869 0.5542 0.2378; 0.9533 0.0450 0.2324; 0.6522 0.1022 0.2114; 0.1122 0.2746 0.2022", "O": "0.7677 0.9486 0.7767; 0.2875 0.4776 0.7605; 0.5721 0.7521 0.7432; 0.6871 0.2918 0.7400; 0.1057 0.8690 0.7389; 0.0892 0.2646 0.7234; 0.7709 0.9643 0.6875; 0.2994 0.4676 0.6835; 0.7021 0.4631 0.6796; 0.2856 0.8798 0.6785; 0.9274 0.6187 0.6456; 0.9283 0.1204 0.6393; 0.4478 0.1131 0.6373; 0.1333 0.7600 0.6060; 0.5345 0.4075 0.6039; 0.0920 0.2904 0.6032; 0.6041 0.7645 0.6004; 0.7799 0.0214 0.5704; 0.2592 0.9601 0.5623; 0.2416 0.4452 0.5575; 0.7820 0.4291 0.5510; 0.4558 0.0856 0.5201; 0.4004 0.6301 0.5199; 0.8791 0.7159 0.5182; 0.0090 0.0593 0.5083; 0.1286 0.3538 0.4824; 0.6067 0.2802 0.4822; 0.5797 0.7609 0.4736; 0.1221 0.7411 0.4572; 0.7983 0.3998 0.4347; 0.7354 0.9514 0.4345; 0.2223 0.0420 0.4312; 0.3772 0.3631 0.4212; 0.4789 0.6693 0.3977; 0.9511 0.5938 0.3956; 0.9238 0.0762 0.3874; 0.4707 0.0526 0.3697; 0.1465 0.7128 0.3498; 0.0837 0.2634 0.3489; 0.5689 0.3548 0.3443; 0.7229 0.6758 0.3357; 0.2942 0.9014 0.3105; 0.8324 0.9814 0.3105; 0.2581 0.4025 0.2994; 0.8265 0.3646 0.2837; 0.4952 0.0279 0.2677; 0.4376 0.5848 0.2640; 0.9036 0.6876 0.2548; 0.0953 0.9716 0.2468; 0.1378 0.3293 0.2258; 0.7059 0.1844 0.2245", "La": "0.4506 0.1112 0.7261; 0.9288 0.6246 0.7213", "Hf": "0.4264 0.6135 0.7180; 0.9405 0.1253 0.6994; 0.7768 0.9282 0.6274; 0.2541 0.4441 0.6260; 0.7759 0.4519 0.6223; 0.2646 0.9708 0.6218; 0.0871 0.7921 0.5441; 0.5654 0.3019 0.5420; 0.1061 0.2615 0.5370; 0.5815 0.7678 0.5365; 0.4277 0.1144 0.4576; 0.9032 0.6247 0.4542; 0.4474 0.5738 0.4521; 0.9270 0.0814 0.4507; 0.7742 0.4235 0.3719; 0.2503 0.9378 0.3695; 0.7951 0.8917 0.3649; 0.2767 0.3925 0.3637; 0.1294 0.7379 0.2868; 0.6239 0.7107 0.2807; 0.5969 0.2556 0.2798; 0.1542 0.1903 0.2784"}}, "notes_on_the_results": {"doubts": ["No film that was relaxed with the dopants in the top layer keeps its phase: the bonds far from them change by 0.20 Å. So the values there, and the segregation energies that count from them, include that rearrangement of the film, and depend on the search.", "With the host's own atoms put back, the film with the dopants in the top layer relaxes in PET-MAD to 0.60 eV over the undoped film, so its values probably include a lasting rearrangement of the host or its protons.", "PET-MAD hasn't shown that the film with the dopants in the second layer returns to its phase with the host's own atoms put back, so its values may include a lasting rearrangement of the host.", "The film with the dopants in the middle is only metastable. Another, in which the bonds far from them change by 0.21 Å, lies 0.66 eV a cell lower in r²SCAN+rVV10. No barrier towards the lower film was calculated, so this one may only rest on a shoulder on the way there.", "The undoped film may have such a lower form too, whether or not its own record has found one, so this doesn't show that the dopants cause it."]}, "run_times": ["a crystal's r²SCAN+rVV10 relaxation in VASP, with steps from PET-MAD, 7 runs (5 to 12 atoms): 264 to 519 s each on 8 vCPUs (AMD EPYC).", "a search of the faces with the learned potential PET-MAD, 4 runs (72 to 84 atoms): 217 to 603 s each on 16 vCPUs (AMD EPYC).", "a film's r²SCAN+rVV10 relaxation in VASP, with steps from PET-MAD, 29 runs (72 to 84 atoms): 669 to 8,470 s each on 16 vCPUs (AMD EPYC, Intel Xeon).", "a crystal's r²SCAN+rVV10 relaxation in VASP, with steps from PET-MAD, 3 runs (12 to 24 atoms): 415 to 482 s each on 16 vCPUs (AMD EPYC).", "a search of the dopants' sites with the learned potential PET-MAD, 16 runs (83 atoms): 371 to 1,542 s each on 32 vCPUs (AMD EPYC, Intel Xeon).", "a search of the dopants' sites with the learned potential PET-MAD, 9 runs (83 atoms): 30 to 207 s each on 8 vCPUs (AMD EPYC, Intel Xeon).", "a film's single points in VASP, in r²SCAN+rVV10, r²SCAN, PBEsol and the LDA, with Bader's charges by critic2, 4 runs (83 to 84 atoms): 2,300 to 3,159 s each on 16 vCPUs (AMD EPYC, Intel Xeon).", "a film's one-shot HSE06 single point in VASP, after one in r²SCAN+rVV10, 4 runs (83 to 84 atoms): 1,425 to 2,485 s each on 32 vCPUs (AMD EPYC).", "a crystal's single points in VASP, in r²SCAN+rVV10, r²SCAN, PBEsol and the LDA, with Bader's charges by critic2, 2 runs (5 to 12 atoms): 186 to 244 s each on 8 vCPUs (AMD EPYC).", "a crystal's one-shot HSE06 single point in VASP, after one in r²SCAN+rVV10, 3 runs (5 to 12 atoms): 135 to 234 s each on 8 vCPUs (AMD EPYC).", "a crystal's single points in VASP, in r²SCAN+rVV10, r²SCAN, PBEsol and the LDA, with Bader's charges by critic2 (12 atoms): 176 s on 16 vCPUs (AMD EPYC)."]}